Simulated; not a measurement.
{"material": "amorphous Sn₇₆Zn₁₄In₁₀ oxide", "nominal_atomic_percent": {"In": 3.56, "O": 64.41, "Sn": 27.05, "Zn": 4.98}, "how_its_cells_were_made": "The learned potential PET-MAD-S 1.6 cooled 6 melts of about 101 atoms (starting temperature 3400 to 3800 K) at 74 to 84 K/ps, with its pressure corrected to DFT's, to 45% of their starting temperature, and then to 300 K in a few ps. VASP, in r²SCAN+rVV10 without spin, then relaxed each glass's atoms and volume at 0 K. Springs kept the hot anions from pairing. So fast a quench leaves more disorder than a real glass has, and the composition may really crystallise or unmix.", "cell": "Number 3 of 6. One cell's values scatter about the glass's.", "atoms_in_the_cell": {"In": 2, "O": 64, "Sn": 28, "Zn": 5}, "structure": {"method": "A learned potential's quench, last relaxed in r²SCAN+rVV10 by our DFT code.", "cubic_cell_side_angstrom": 10.626, "positions_angstrom": {"In": [[9.4, 10.48, 6.37], [7.27, 4.4, 6.18]], "O": [[1.24, 2.86, 5.78], [6.35, 2.58, 6.77], [8.84, 9.39, 4.76], [1.49, 0.98, 0.72], [9.73, 2.8, 0.56], [7.73, 1.96, 2.32], [2.72, 9.23, 7.06], [7.23, 3.82, 10.09], [6.31, 8.37, 5.1], [5.36, 10.32, 7.11], [8.91, 9.81, 2.2], [1.85, 6.8, 6.82], [0.02, 5.48, 5.2], [0.28, 5.04, 10.43], [4.06, 0.6, 1.31], [7.61, 8.59, 10.61], [1.66, 6.08, 2.23], [1.88, 10.32, 3.11], [0.56, 7.92, 3.91], [6.73, 0.49, 4.29], [0.77, 2.68, 9.02], [2.33, 3.48, 0.62], [4.63, 7.49, 7.73], [7.89, 4.1, 4.24], [8.19, 6.15, 6.86], [7.41, 8.34, 7.85], [2.97, 5.19, 4.45], [0.82, 8.67, 1.18], [4.72, 5.39, 2.33], [5.7, 6.56, 10.32], [7.35, 5.04, 1.61], [8.69, 3.41, 7.84], [2.63, 6.27, 9.93], [2.91, 4.47, 7.61], [3.95, 10.57, 4.85], [3.76, 2.17, 6.32], [5.21, 2.88, 1.29], [6.21, 10.05, 1.97], [5.34, 1.9, 9.02], [10.29, 1.36, 2.77], [3.76, 8.19, 1.61], [5.95, 4.86, 7.83], [0.13, 0.71, 7.65], [2.35, 2.51, 3.26], [10.13, 8.24, 6.75], [3.25, 7.95, 4.69], [2.45, 9.49, 9.76], [9.9, 10.46, 10.24], [9.7, 6.58, 1.4], [2.91, 1.34, 9.03], [5.81, 5.49, 5.01], [10.3, 4.07, 2.82], [8.52, 6.13, 9.41], [8.5, 6.82, 3.92], [5.28, 9.49, 9.79], [7.4, 0.93, 10.34], [9.3, 1.91, 5.59], [5.13, 2.42, 3.97], [0.52, 7.56, 9.18], [7.94, 0.5, 7.8], [4.16, 4.02, 9.76], [6.44, 7.61, 2.52], [0.37, 4.83, 7.69], [0.8, 10.39, 5.33]], "Sn": [[10.45, 2.71, 7.2], [9.06, 2.64, 3.75], [3.34, 6.72, 3.11], [2.5, 9.86, 1.31], [5.8, 1.31, 2.48], [8.95, 0.94, 1.04], [7.33, 2.27, 8.75], [3.82, 2.12, 0.03], [2.25, 1.06, 4.67], [9.91, 6.55, 7.92], [5.64, 4.69, 0.5], [0.91, 2.71, 1.8], [2.65, 7.73, 8.5], [8.92, 4.76, 0.28], [1.0, 0.6, 9.43], [1.73, 4.89, 5.98], [5.39, 1.17, 5.64], [1.86, 4.35, 9.38], [4.56, 3.35, 7.75], [7.15, 9.85, 9.11], [4.59, 8.74, 6.03], [5.72, 8.38, 0.81], [10.35, 6.14, 3.37], [0.98, 6.82, 0.46], [7.28, 9.28, 3.52], [1.32, 8.41, 5.67], [6.85, 5.8, 3.4], [6.59, 6.64, 8.45]], "Zn": [[8.21, 7.74, 5.74], [3.93, 3.79, 3.57], [4.06, 10.5, 8.56], [9.41, 8.61, 0.69], [10.59, 9.75, 3.31]]}}, "density": {"method": "The volume that VASP's r²SCAN+rVV10 gave after the learned potential's quench.", "known_error": "It was 4% from the measured density (root mean square) in 45 oxide glasses and dense films.", "g_per_cm3": 6.79}, "thermal_conductivity": {"method": "Calculated by the harmonic theory of Allen and Feldman, in r²SCAN+rVV10 without spin, by our plane-wave PAW DFT code. That relaxed the cell's atoms again at its volume, to 0.003 eV/Å, and found its force constants by perturbation theory, at 500 eV and Γ. They were interpolated to 4×4×4 wavevectors, with the long-ranged forces of the Born charges. A mode's diffusivity sums its couplings to the others by the heat flux, and we gave that sum's delta function a Gaussian's standard deviation of 1.1 meV, which is four spacings of the lower half of the modes. The modes have Bose–Einstein statistics, and the structure is frozen at every temperature. Anharmonicity, the long free paths of sound waves, any electrons' heat and a film's interfaces are left out.", "known_error": "It usually reads low, and it failed its check on films. For about 55 bulk oxide glasses at room temperature, it gave a median 0.8 of the measured value, and 0.65 to 1.1 for eight in ten. About a quarter of those were measured as diffusivities, which we multiplied by our own heat capacities. For 19 oxide and nitride films the median was 0.8 too, but that range was 0.5 to 1.6, and it predicted the changes between one laboratory's films no better than assuming none. In–Zn and In–Ga–Zn oxides read 0.45 to 0.75, and no oxide of Hf or Zr could be checked. Other temperatures are nearly unchecked, and the cold values can be much lower still, as Si₃N₄'s was at 100 K.", "at_300_k_w_per_m_k": 0.877, "along_x_y_and_z_at_300_k_w_per_m_k": [0.845, 0.886, 0.9], "by_temperature_w_per_m_k": {"100 K": 0.458, "150 K": 0.622, "200 K": 0.739, "250 K": 0.82, "300 K": 0.877, "400 K": 0.947, "500 K": 0.985, "600 K": 1.01}}, "dielectric_response": {"method": "Perturbation theory in r²SCAN+rVV10 by our DFT code, on a shifted 2×2×2 mesh, with the ions' part from the harmonic modes at Γ. One soft mode can dominate that part in a cell.", "known_error": "These weren't themselves checked against measurements. In 356 oxide cells both constants were a median 2% above those of a method in VASP, whose static constant erred by about 25% against measured oxides. That one was 1.6 to 1.8 times too high for five of nine films with much La or Zr, and only 0.4 to 0.6 of the four highest measured constants, those of Nb₂O₅, SrTa₂O₆, LaLuO₃ and a bismuth borate.", "electronic_dielectric_constant": 4.52, "static_dielectric_constant": 17.4, "mean_born_charges_e": {"In": 3.46, "O": -2.12, "Sn": 4.18, "Zn": 2.32}}, "run_times": ["r²SCAN+rVV10 relaxation, perturbation theory with a field and Allen–Feldman sums in our DFT code (99 atoms): 582 s on 16 vCPUs (AMD EPYC)."]}